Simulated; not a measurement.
{"reaction": "Zn(OEt)2 + H2O → Zn(OH)(OEt) + EtOH", "what": "Exchange of OEt in diethoxozinc with H2O, in the gas", "ligands": {"OEt": "ethoxo", "OH": "hydroxo"}, "about": "Each species is calculated as one uncharged molecule in vacuum, in its lowest form found, whatever its form in a real solid, liquid or vapour. Molecules are chosen to fill series, and some have never been made.", "series": ["Exchange of OEt in M(OEt)2 with H2O, in the gas", "Exchange of X in ZnX2 with H2O, in the gas", "Exchange of OEt in Zn(OEt)2 with a co-reactant, in the gas"], "method": {"program": "The DFT code, in Gaussian basis sets, with all electrons and scalar relativity (X2C).", "structures": "Shapes, conformers and spins were searched with the learned potential OrbMol-v2. The lowest few of each spin were then relaxed in PBE0-D3(BJ), which also gave the harmonic vibrations. That used x2c-TZVPPall on C and H, and the energies' basis on other atoms.", "energies": "Single points on those structures, each with a search for lower electronic states, in x2c-TZVPPall (quadruple zeta from K on) with added diffuse functions, and with no counterpoise correction. Open shells are unrestricted, and so is a singlet where that lowers it. Each species has the spin that is lowest in ωB97M-V, which is the main method. ωB97M(2) is a double hybrid.", "CCSD(T)": "On restricted Hartree–Fock orbitals, in x2c-TZVPPall, plus MP2's change on going to x2c-QZVPPall with added diffuse functions. Hf to Hg instead have cc-pwCVTZ-PP and cc-pwCVQZ-PP, with core potentials. The valence is correlated, with any shells just under it, and the rest is frozen. It isn't extrapolated to a complete basis.", "thermal_terms": "An ideal gas at 1 bar, of rigid rotors with PBE0-D3(BJ)'s unscaled harmonic vibrations. The entropy of modes under about 100 cm⁻¹ is damped by Grimme's formula. Only one conformer counts, so entropies and free energies of floppy molecules are rough. All the methods share these terms, and the spin–orbit shift.", "charges_and_bond_orders": "Intrinsic charges and spin populations come from the DFT code's own form of intrinsic atomic orbitals, and bond orders are Wiberg–Mayer indices in similar orbitals.", "spin_orbit_coupling": "Only degenerate radicals' first-order lowering is counted, from their PBE0 orbitals, or for a free atom from the DFT code's built-in PBE atom."}, "check_against_measurements": "This reaction counts as unchecked, as the check had too few cases like it. On 30 measured exchange enthalpies (nearly all the mean, per ligand, of replacing all of a centre's halides, methyls or hydrides with HF or water), ωB97M-V is off by a mean of 5 kJ/mol (11%), and passes the marks that were set beforehand.", "check_of_the_search": "Of 139 random reactions that were searched again, with 2.5 times the effort and other random starts, 0 of 263 species and 2 of 32 saddles came out over 4 kJ/mol lower. The largest fall in a barrier was 41 kJ/mol (13%). The reaction enthalpies moved by a mean of 0.1 kJ/mol (0.04%). That leaves out 1 whose repeat hadn't ended.", "products_less_reactants": {"enthalpy_at_298_K_kJ_per_mol": {"ωB97M-V": -2.8, "PBE0-D3(BJ)": -1.5, "r²SCAN-D4": -0.6, "ωB97M(2)": -1.6, "CCSD(T)": 2.6}, "agreement": "The 5 values leave its sign open, as at least one is within 4 kJ/mol of zero. They span 5 kJ/mol.", "its_parts_kJ_per_mol": {"ωB97M-V electronic energy": -4.3, "spin–orbit shift": 0.0, "PBE0-D3(BJ) zero-point energy": 4.6, "heating to 298 K": -3.0}, "PBE0-D3(BJ)_entropy_at_298_K_J_per_mol_K": 29, "ωB97M-V_Gibbs_energy_at_1_bar_kJ_per_mol": {"298 K": -11, "500 K": -19, "700 K": -27}, "D3(BJ)_dispersion's_part_of_PBE0's_value_kJ_per_mol": 4.8}, "barrier": {"path": "One step, in the reactant's spin, in which one molecule of the co-reactant binds to the centre, and passes a hydrogen to the leaving ligand's donor atom. No other mechanism was searched, and one may be faster. Any complex of the two reactants isn't calculated here. Where a Lewis acid meets a base such as NH3 or H2O, the barrier from their complex can be higher by 100 kJ/mol or more.", "search": "It's the lowest found in 40 tries with the learned potential OrbMol-v2, refined in PBE0-D3(BJ). Only the potential's own saddle, which lies close by, was followed downhill to both sides.", "check_against_measurements": "This kind of step is unchecked, as the check had no such case. A check on 9 measured activation energies (of β-hydride elimination from alkyls of B, Al and Ga, and of the decay of SiH4, Si2H6 and GeH4) missed its marks, as only 5 gave a saddle in PBE0. With ωB97M-V added for such saddles, 9 of the same cases give one, and ωB97M-V is off by a mean of 10 kJ/mol (6.3%), and most on Si2H6, whose saddle lies under its products. Its changes between like molecules are 83% off, and too few are clear for a verdict.", "notes": ["The saddle lies below the separate reactants, which first bind to each other.", "In enthalpy the saddle lies below the separate products, so parting those takes more than this barrier."], "from_the_separate_reactants_to_the_saddle_without_tunnelling": {"enthalpy_at_298_K_kJ_per_mol": {"ωB97M-V": -23.4, "PBE0-D3(BJ)": -27.7, "r²SCAN-D4": -30.9, "ωB97M(2)": -20.8, "CCSD(T)": -28.6}, "agreement": "The 5 values agree on its sign. They span 10 kJ/mol, or 43% of ωB97M-V's.", "its_parts_kJ_per_mol": {"ωB97M-V electronic energy": -17.6, "spin–orbit shift": 0.0, "PBE0-D3(BJ) zero-point energy": -0.3, "heating to 298 K": -5.5}, "PBE0-D3(BJ)_entropy_at_298_K_J_per_mol_K": -155, "ωB97M-V_Gibbs_energy_at_1_bar_kJ_per_mol": {"298 K": 23, "500 K": 55, "700 K": 86}, "D3(BJ)_dispersion's_part_of_PBE0's_value_kJ_per_mol": -7.5}, "saddle_in_PBE0-D3(BJ)": {"imaginary_wavenumber_cm⁻¹": 899, "breaking": [{"bond": "O–H", "length_Å": 1.203, "order": 0.43}, {"bond": "Zn–O", "length_Å": 1.956, "order": 0.24}], "forming": [{"bond": "O–H", "length_Å": 1.223, "order": 0.41}, {"bond": "Zn–O", "length_Å": 1.977, "order": 0.23}], "moving_hydrogen's_intrinsic_charge_e": 0.36, "centre's_intrinsic_charge_e": 1.47, "atoms_Å": "Zn 0.000 0.000 0.000; C 1.591 -1.460 -2.208; C 2.338 -1.232 -0.909; O 1.512 -0.921 0.177; H 0.860 -2.264 -2.094; H 1.062 -0.552 -2.517; H 2.273 -1.732 -3.017; H 3.086 -0.440 -1.060; H 2.895 -2.142 -0.652; C -2.633 -0.969 -1.824; C -2.083 0.400 -2.161; O -1.288 0.942 -1.131; H -3.241 -0.933 -0.917; H -3.255 -1.349 -2.637; H -1.821 -1.685 -1.664; H -2.904 1.096 -2.365; H -1.477 0.347 -3.072; O -1.457 0.688 1.145; H -1.706 1.018 0.016; H -1.325 1.397 1.775"}}, "rates": {"method": "Transition-state theory for this one path, with no tunnelling or recrossing, for a free precursor molecule in 100 Pa of the co-reactant. It's capped where the step or its reverse would outrun the collisions of hard spheres 5 Å across. Where the two bind by over about 90 kJ/mol, most of the precursor can be held as their complex, and reacts more slowly than this. It's the forward rate alone, in the high-pressure limit, so a small molecule at a reactor's pressure can be far slower, and a surface far faster. The rates aren't checked against measurements, and an error of 10 kJ/mol changes one 8-fold at 300 °C. The methods share their entropies, whose error can be tenfold too, and isn't in the spread.", "200 °C": {"log10_of_the_rate_per_s": {"ωB97M-V": 4.4, "PBE0-D3(BJ)": 4.9, "r²SCAN-D4": 5.3, "ωB97M(2)": 4.2, "CCSD(T)": 5.0}, "spread_across_methods_in_powers_of_ten": 1.1, "in_ωB97M-V": {"set_by": "the saddle", "ΔH_kJ_per_mol": -23, "log10_of_the_prefactor_of_exp(−ΔH/RT)_per_s": 1.9}}, "300 °C": {"log10_of_the_rate_per_s": {"ωB97M-V": 4.0, "PBE0-D3(BJ)": 4.4, "r²SCAN-D4": 4.7, "ωB97M(2)": 3.8, "CCSD(T)": 4.5}, "spread_across_methods_in_powers_of_ten": 0.9, "in_ωB97M-V": {"set_by": "the saddle", "ΔH_kJ_per_mol": -23, "log10_of_the_prefactor_of_exp(−ΔH/RT)_per_s": 2.0}}, "400 °C": {"log10_of_the_rate_per_s": {"ωB97M-V": 3.8, "PBE0-D3(BJ)": 4.1, "r²SCAN-D4": 4.4, "ωB97M(2)": 3.6, "CCSD(T)": 4.2}, "spread_across_methods_in_powers_of_ten": 0.8, "in_ωB97M-V": {"set_by": "the saddle", "ΔH_kJ_per_mol": -22, "log10_of_the_prefactor_of_exp(−ΔH/RT)_per_s": 2.1}}}, "species": [{"species": "Zn(OEt)2", "name": "diethoxozinc", "formula": "C4H10O2Zn", "spin": "singlet", "starts_relaxed": {"by the learned potential": 36, "by DFT, until clearly higher": 3}, "in_PBE0-D3(BJ)": {"bonds_to_the_centre": [{"ligand": "OEt", "count": 2, "distances_Å": {"Zn–O": 1.757}, "bond_order": 0.48, "relaxed_force_constant_N_per_m": 357, "ligand's_intrinsic_charge_e": -0.71}], "angles_degrees": {"O–Zn–O": [174]}, "centre's_charge_e": {"intrinsic": 1.42, "Bader": 1.22}, "dipole_moment_D": 1.78, "highest_filled_level_eV": -7.35, "orbital_gap_eV": 6.69, "zero_point_energy_kJ_per_mol": 366.5, "entropy_at_298_K_J_per_mol_K": 418, "strongest_harmonic_infrared_bands_[cm⁻¹,km/mol]": [[1161, 296], [1173, 72], [2989, 187], [3031, 80], [3093, 90]], "atoms_Å": "Zn 0.000 0.000 0.000; C 2.891 -0.683 -0.838; C 2.321 -1.507 0.297; O 0.924 -1.439 0.401; H 2.454 -0.987 -1.793; H 2.685 0.383 -0.688; H 3.975 -0.797 -0.907; H 2.787 -1.196 1.243; H 2.586 -2.561 0.147; C -0.637 1.438 -2.656; C -1.550 1.766 -1.493; O -1.026 1.405 -0.243; H -0.476 0.356 -2.733; H -1.066 1.770 -3.605; H 0.335 1.923 -2.533; H -2.524 1.283 -1.649; H -1.734 2.847 -1.471"}}, {"species": "H2O", "name": "water", "formula": "H2O", "smiles": "O", "spin": "singlet"}, {"species": "Zn(OH)(OEt)", "name": "ethoxo(hydroxo)zinc", "formula": "C2H6O2Zn", "spin": "singlet", "starts_relaxed": {"by the learned potential": 40, "by DFT, until clearly higher": 2}, "in_PBE0-D3(BJ)": {"bonds_to_the_centre": [{"ligand": "OH", "count": 1, "distances_Å": {"Zn–O": 1.756}, "bond_order": 0.51, "relaxed_force_constant_N_per_m": 373, "ligand's_intrinsic_charge_e": -0.71}, {"ligand": "OEt", "count": 1, "distances_Å": {"Zn–O": 1.755}, "bond_order": 0.48, "relaxed_force_constant_N_per_m": 360, "ligand's_intrinsic_charge_e": -0.71}], "angles_degrees": {"O–Zn–O": [174]}, "centre's_charge_e": {"intrinsic": 1.42, "Bader": 1.22}, "dipole_moment_D": 1.65, "highest_filled_level_eV": -7.48, "orbital_gap_eV": 6.47, "zero_point_energy_kJ_per_mol": 217.3, "entropy_at_298_K_J_per_mol_K": 365, "strongest_harmonic_infrared_bands_[cm⁻¹,km/mol]": [[738, 114], [805, 50], [1162, 154], [2989, 86], [3923, 60]], "atoms_Å": "Zn 0.000 0.000 0.000; O 0.477 -0.758 -1.510; H 1.212 -0.334 -1.953; C -0.066 -1.102 2.909; C -0.289 0.386 2.744; O -0.648 0.763 1.441; H 0.174 -1.357 3.944; H -0.959 -1.661 2.618; H 0.772 -1.443 2.288; H 0.612 0.928 3.064; H -1.101 0.705 3.408"}}, {"species": "EtOH", "name": "ethanol", "formula": "C2H6O", "smiles": "CCO", "spin": "singlet"}], "run_times": ["search over shapes, conformers and spins, with the learned potential OrbMol-v2, 4 runs (3 to 17 atoms): 13 to 85 s each on 4 vCPUs (AMD EPYC).", "PBE0-D3(BJ) relaxations and vibrations, in the DFT code (17 atoms): 247 s on 8 vCPUs (AMD EPYC).", "single points in four functionals, with PBE0's charges and bond orders, in the DFT code, 2 runs (17 to 20 atoms): 104 to 106 s each on 8 vCPUs (AMD EPYC).", "PBE0-D3(BJ) relaxations and vibrations, in the DFT code, 3 runs (3 to 11 atoms): 7 to 132 s each on 4 vCPUs (AMD EPYC).", "single points in four functionals, with PBE0's charges and bond orders, in the DFT code, 3 runs (3 to 11 atoms): 13 to 72 s each on 4 vCPUs (AMD EPYC).", "CCSD(T) in a triple-zeta basis, and MP2 in a quadruple-zeta one, in the DFT code, 3 runs (11 to 20 atoms): 58 to 735 s each on 16 vCPUs (AMD EPYC).", "CCSD(T) in a triple-zeta basis, and MP2 in a quadruple-zeta one, in the DFT code (3 atoms): 3 s on 4 vCPUs (AMD EPYC).", "CCSD(T) in a triple-zeta basis, and MP2 in a quadruple-zeta one, in the DFT code (9 atoms): 7 s on 8 vCPUs (AMD EPYC).", "search for the saddle point, with the learned potential OrbMol-v2 (20 atoms): 866 s on 4 vCPUs (AMD EPYC).", "PBE0-D3(BJ) saddle search and vibrations, in the DFT code (20 atoms): 116 s on 8 vCPUs (AMD EPYC)."]}